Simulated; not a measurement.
{"formula": "FePd2Au3", "space_group": "P-1", "property": "orbital make-up of the electronic states", "method": {"name": "r²SCAN, with Löwdin's projections of the states", "program": "our DFT code", "known_error": "In our tests on 61 crystals, our DFT code and VASP agreed within 0.05 eV on a centre and 1 point on a share nine times in ten, but another choice of orbitals often changes a share by 10 to 60% of itself, and typically moves a centre by 0.1 eV, or by 0.3 for an early metal's d and 0.7 for a metal's p."}, "notes": ["Our DFT code projects the states on free atoms' orbitals, made orthogonal by Löwdin's method, and our own script averages over energy, so counts and shares are approximate.", "A shell's centre is the mean energy of the middle 80% of its filled states, over all its element's atoms, and its marks are the means around their 10% and 90% points. Its count includes its share of the bonds, so a formally empty shell has one too.", "Energies are from the Fermi level, and states are counted down to −12 eV. A shell may have gaps between its marks, so its centre is a mean and needn't be a level. Weight in a distant band can pull a mark far out, and the centre too.", "Densities of states are of both spins, and are converged to about 5%, except beside narrow peaks and in dips. Those at the Fermi level are averaged over about 0.1 eV, so beside a steep edge they take in its tail.", "The rest of the states lies in shells that aren't named, such as most elements' outer s, or in no orbital, as between the atoms. Most metals' empty p shells aren't projected on, so their neighbours' counts and shares take in part of that weight.", "These states are calculated without spin–orbit coupling, which would split Au 5d.", "The remaining notes are on the crystal's structure and ground state.", "r²SCAN puts the magnetic metals Cr, Fe and Co too low in energy beside many of their compounds, so one that has been made can seem unstable, most of all where that element is among its competing phases.", "r²SCAN can give a metal moments that are too large, or that the real one lacks, and can choose the wrong order."], "caution": "The crystal's structure or ground state is in some doubt; see the notes after the results.", "values": {"filled_shells": {"Fe 3d": {"electrons_per_atom": 6.4, "centre_eV": -3.7, "lower_mark_eV": -5.6, "upper_mark_eV": -0.9}, "Pd 4d": {"electrons_per_atom": 9.4, "centre_eV": -2.57, "lower_mark_eV": -5.2, "upper_mark_eV": -1.1}, "Au 5d": {"electrons_per_atom": 9.7, "centre_eV": -4.46, "lower_mark_eV": -6.2, "upper_mark_eV": -2.0}}, "states_at_the_fermi_level_per_eV_per_atom": 0.45, "mean_states_per_eV_per_atom_in_ranges_from_the_fermi_level": {"−1.5 to 0 eV": 0.9, "−0.3 to 0 eV": 0.48, "0 to 0.3 eV": 0.48, "0 to 1.5 eV": 0.57}, "shares_at_the_fermi_level_percent": {"Fe 3d": 34, "Pd 4d": 22, "Au 5d": 12, "the rest": 32}, "states_at_the_fermi_level_per_eV_per_atom_of_its_element": {"Fe 3d": 0.93, "Pd 4d": 0.29, "Au 5d": 0.11}}, "structure": {"cell": {"a": 4.891, "b": 6.295, "c": 6.351, "alpha": 83.28, "beta": 81.8, "gamma": 81.7}, "sites": [["Fe", "2i", 0.1177, 0.3003, 0.4634], ["Pd", "2i", 0.1239, 0.6201, 0.1414], ["Pd", "2i", 0.3745, 0.8766, 0.3812], ["Au", "2i", 0.1191, 0.9637, 0.7832], ["Au", "2i", 0.368, 0.5424, 0.7042], ["Au", "2i", 0.3739, 0.2114, 0.0457]], "relaxed_in": "r²SCAN", "starting_structure": "a calculated one from the Alexandria database"}, "ground_state": {"method": "r²SCAN", "program": "our DFT code", "energy_above_hull_meV_per_atom": 32, "magnetic_order": "antiferromagnetic", "kind_of_order_is_decided_in_this_method": false}, "notes_on_the_results": {"notes": ["Within 1.5 eV of the Fermi level the density of states, per eV and atom and averaged over about 0.1 eV, is highest (1.85) at −1.45 eV. Within 1.5 eV of the Fermi level it is lowest (0.45) at −0.10 eV.", "The remaining notes are on the crystal's structure and ground state.", "The magnetic order is undecided, since the lowest states are too close to rank with confidence."]}, "run_times": {"this_property": ["Our DFT code, r²SCAN single point with density of states (24 atoms, 144 k-points, 924-point k-mesh for the density of states, spin-polarised): 4.2 min on 16 vCPUs (AMD EPYC)."]}}